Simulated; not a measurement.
{"formula": "GaAlP2", "space_group": "I-42d", "property": "electronic permittivity and Born charges", "method": {"name": "HSE06 perturbation theory, with the ions held, on the structure from r²SCAN", "program": "dft", "known_error": "In our tests of HSE06 on 19 crystals without moments, the electronic permittivity was typically 2% from the measured one, and at worst 35% too low."}, "notes": ["Those differ slightly, which adds to the error of any difference between the runs, and can by itself fail a check.", "The indices and the reflectance, at normal incidence, hold well below the gap and above the vibrations, and the polarisability is by Clausius and Mossotti's relation. A single permittivity is a mean over directions, and the single index and the reflectance follow from the mean electronic permittivity. The principal indices are listed lowest first, and the birefringence is their spread.", "Tensors have x along a and y in the plane of a and b, and a Born tensor is that of the atom at its site's listed position, with a row for each direction of the field.", "The structure's stability wasn't tested in HSE06.", "The remaining notes are on the crystal's structure and ground state.", "The gap in r²SCAN is typically 20 to 30% too narrow, by our tests."], "structure": {"cell": {"a": 5.465, "c": 10.935}, "sites": [["Ga", "4a", 0, 0, 0], ["Al", "4b", 0, 0, 0.5], ["P", "8d", 0.2496, 0.25, 0.125]], "relaxed_in": "r²SCAN", "starting_structure": "a calculated one from the Alexandria database"}, "values": {"electronic_permittivity": 8.03, "refractive_index": 2.83, "principal_refractive_indices": [2.833, 2.833, 2.834], "birefringence": 0.001, "reflectance_below_the_gap": 0.229, "electronic_polarisability_Å3_per_formula_unit": 13.7, "electronic_permittivity_tensor": [[8.02, 0, 0], [0, 8.02, 0], [0, 0, 8.03]], "born_charges_e": [{"site": "Ga", "mean": 2.25, "tensor": [[2.23, -0.11, 0], [0.11, 2.23, 0], [0, 0, 2.29]]}, {"site": "Al", "mean": 2.21, "tensor": [[2.24, 0.13, 0], [-0.13, 2.24, 0], [0, 0, 2.16]]}, {"site": "P", "mean": -2.23, "tensor": [[-2.24, 0, 0], [0, -2.23, 0.03], [0, 0.08, -2.22]]}]}, "ground_state": {"method": "r²SCAN", "program": "dft", "energy_above_hull_meV_per_atom": 4, "magnetic_order": "none"}, "run_times": {"this_property": ["HSE06 single point (8 atoms, 32 k-points): 14 s on 16 vCPUs (AMD EPYC).", "HSE06 DFPT permittivity and Born charges with their ground state (8 atoms, 32 k-points): 4.0 min on 16 vCPUs (AMD EPYC).", "HSE06 DFPT permittivity and Born charges with their ground state (8 atoms, 5×5×5 k-mesh, 6×6×6 k-mesh for the field's response in a reduced basis, 3×3×3 k-mesh for the exact exchange in that response): 7.6 min on 32 vCPUs (AMD EPYC).", "r²SCAN DFPT permittivity and Born charges with their ground state (8 atoms, 32 k-points): 18 s on 4 vCPUs (AMD EPYC).", "r²SCAN DFPT permittivity and Born charges with their ground state (8 atoms, 5×5×5 k-mesh, 5×5×5 k-mesh for the density and further k-points of its own for the field's response): 15 s on 16 vCPUs (AMD EPYC).", "Together these used 5.3 vCPU-hours."]}}